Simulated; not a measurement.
{"formula": "NiIr2Ge4", "space_group": "C2/m", "property": "plasma frequency and Fermi velocity", "method": {"name": "r²SCAN", "program": "The DFT code and BoltzTraP2 26.3.1", "known_error": "In our tests on 28 metals, its plasma frequencies missed the measured ones by 13% in the median and were mostly too high, most of all in the magnets Fe and FeSn, at 1.7 and 2.6 times the measured."}, "notes": ["BoltzTraP2 interpolated the bands from 520 irreducible k-points. The sums over the Fermi surface are at 300 K, without spin–orbit coupling. The plasma frequency is Drude's, unscreened. All electrons are taken to have one mean free path λ, which isn't calculated. Correlations that make electrons heavier are left out."], "structure": {"cell": {"a": 11.644, "b": 3.585, "c": 6.159, "beta": 115.61}, "sites": [["Ni", "2a", 0, 0, 0], ["Ir", "4i", 0.2546, 0, 0.3067], ["Ge", "4i", 0.1553, 0, 0.8462], ["Ge", "4i", 0.409, 0, 0.7209]], "relaxed_in": "r²SCAN", "starting_structure": "a calculated one from the Alexandria database"}, "values": {"plasma_frequency_eV": 3.88, "rms_fermi_velocity_1e5_m_per_s": 5.54, "resistivity_times_mean_free_path_1e-16_ohm_m2": 19.2, "lowest_plasma_frequency_eV": 2.79, "highest_plasma_frequency_eV": 5.16, "resistivity_times_mean_free_path_along_best_axis_1e-16_ohm_m2": 11.0, "resistivity_times_mean_free_path_along_worst_axis_1e-16_ohm_m2": 34.9}, "ground_state": {"method": "r²SCAN", "program": "dft", "energy_above_hull_meV_per_atom": 66, "magnetic_order": "none"}, "notes_on_the_results": {"notes": ["The plasma frequency is 5.16 eV along b, 3.27 at 10° from c and 2.79 at 10° from the normal to the bc plane, with a root mean square of 3.88. On their own k-mesh, these sums have 0.31 states per eV and atom at the Fermi level.", "The resistivity times λ is 11.0 × 10⁻¹⁶ Ω m² along b, 27.0 at 9° from c and 34.9 at 9° from the normal to the bc plane, with a harmonic mean of 19.2."]}, "run_times": {"this_property": ["r²SCAN single point with band energies, 3 runs (7 atoms, 432 k-points): from 9 s (bands at 176 k-points) to 14 s (bands at 520 k-points) on 16 vCPUs (AMD EPYC), summing to 35 s.", "BoltzTraP2, band interpolation and Boltzmann transport, 2 runs (7 atoms, 3 bands): 5 s (176 irreducible k-points) and 7 s (520 irreducible k-points) on 4 vCPUs (AMD EPYC).", "Together these used 10 vCPU-minutes."]}}